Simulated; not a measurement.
{"formula": "YPt2Sn", "space_group": "P2_1/m", "property": "optical response and colour of a metal", "method": {"name": "r²SCAN", "program": "dft", "known_error": "In our tests on 21 metals, its reflectance near 633 nm missed the measured one by 4 percentage points in the median, but by 19 to 28 in copper, TiN and AuAl₂, and in an earlier test by 38 in VN."}, "notes": ["The spectrum is that of independent particles, without local fields or spin–orbit coupling. The free electrons' damping isn't calculated, but taken as 0.1 eV. The transitions between bands are smeared by 0.1 eV, and their lifetimes, which would smooth peaks and dips, are left out.", "A reflectance is a flat surface's at normal incidence, and the colour is that of its mirror reflection in daylight. They and ε are means over polarisations. The film is free-standing and has that mean ε, and the sunlight is AM1.5G. The sphere is far smaller than the wavelength, and a value for a range is a mean over photon energy.", "The lowest plasmon is taken as the first energy at which ε₁ rises through zero with an ε₂ under 2, or under 5 if that zero is sharp. The strongest peak of energy loss can lie far higher. Over 8 eV ε₁ often grazes zero, so the plasmon can be many eV wide, and another zero could have counted. Its energy hasn't been tested against measurement."], "caution": "The crystal's structure or ground state is in some doubt; see the notes after the results.", "values": {"unscreened_plasma_energy_of_free_electrons_eV": 4.43, "least_unscreened_plasma_energy_over_polarisations_eV": 3.19, "polarisation_of_plasmon_and_onset": "in the direction in which the crystal conducts best", "lowest_plasmon_eV": 13.27, "interband_onset_eV": null, "reflectance_percent": {"450 nm": 51, "550 nm": 55, "633 nm": 55, "650 nm": 55}, "permittivity_at_633_nm": {"ε1": -2.3, "ε2": 19}, "interband_ε2": {"0.5 eV": 56, "0.75 eV": 45, "1 eV": 38, "1.25 eV": 32, "1.5 eV": 25, "2 eV": 19, "3 eV": 11, "5 eV": 7.3}, "plasmonic_quality_−ε1/ε2_at_633_nm": 0.12, "colour_CIELAB": {"L*": 79, "a*": 0, "b*": 4, "C*": 4}, "sunlight_absorbed_by_an_opaque_piece_percent": 39, "daylight_through_a_10_nm_film_percent": 26, "width_of_hyperbolic_range_eV": 0.0, "absorption_of_a_small_sphere_in_water_um2_per_um3": {"400 to 700 nm": 19, "700 to 1350 nm": 4.5}, "mean_interband_ε2_from_800_to_2500_nm": 38}, "structure": {"cell": {"a": 5.745, "b": 4.33, "c": 7.056, "beta": 112.62}, "sites": [["Y", "2e", 0.2283, 0.25, 0.4299], ["Pt", "2e", 0.6603, 0.25, 0.2532], ["Pt", "2e", 0.6753, 0.25, 0.8246], ["Sn", "2e", 0.1794, 0.25, 0.9026]], "relaxed_in": "r²SCAN", "starting_structure": "a calculated one from the Alexandria database"}, "ground_state": {"method": "r²SCAN", "program": "dft", "energy_above_hull_meV_per_atom": 31, "magnetic_order": "none"}, "notes_on_the_results": {"notes": ["The free electrons' plasma energy is 4.43 eV (5.5 along b, 4.2 at 14° from a and 3.2 at 37° from c). The plasmon is given for light polarised in the direction in which the crystal conducts best. That polarisation's ε₁ first rises through zero at 3.42 eV, but with an ε₂ of 9.1 that is too damped to count as a plasmon. The lowest zero that is sharp, or has little loss, is the plasmon at 13.27 eV.", "For light polarised in the direction in which the crystal conducts best, the ε₂ of the transitions between bands is already over 1 at 0.3 eV, the lowest energy that is looked at, so no onset is given. A clear window, in which it stays under 1 just above the plasmon, is looked for only where the plasmon lies under 5 eV.", "At 633 nm, by axis, ε is −5.8 + 22i at 32° from c, −2.8 + 14i along b and 1.7 + 21i at 54° from a. Depending on the polarisation, the reflectance runs from 52 to 60%, a contrast of 8 points.", "The absorption of a small sphere of it in water has no strong, clear peak between 0.5 and 5 eV, but rises to 62 μm² per μm³ by 5 eV. The sphere's plasmon needs ε₁ near −3.5 and a small ε₂.", "From 3.60 eV to 6.29 eV, ε₁ is negative for one polarisation and positive for another, and that is the widest of several such stretches. But to count as hyperbolic it has to be larger in size than ε₂ in both, and no such range is 0.05 eV wide. Within that stretch it comes nearest at 5.22 eV, where ε is −1.1 + 6.6i at 56° from a and 1.1 + 6.2i at 34° from c.", "The remaining notes are on the crystal's structure and ground state.", "The crystal lies 31 meV per atom above another structure of this formula, one from the Materials Project in space group P6_3/mmc."]}, "run_times": {"this_property": ["r²SCAN single point with independent-particle optics (8 atoms, 360 k-points, 141 bands, k·p interpolation between the k-points): 3.0 min on 4 vCPUs (AMD EPYC)."]}}